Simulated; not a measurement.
{"formula": "Ca2ScUS6", "space_group": "P2_1/c", "property": "refractive index and optical absorption", "method": {"name": "r²SCAN by independent particles, moved to HSE06's gap, without excitons, local fields, phonons or spin–orbit coupling", "program": "dft", "known_error": "We have no test on magnets, and in our tests on 54 other crystals with direct gaps over 1.2 eV, it missed the refractive index measured below the gap by 3% on average."}, "notes": ["In a magnet one shift for all transitions is crude, and those within an ion's own shell, which colour many such crystals, are missing. With uranium, spin–orbit coupling could lower the edge by anything from almost nothing to about 1.2 eV, and no value from this spectrum is corrected for that. If p, d or f levels of uranium form a band edge, spin–orbit coupling mixes them, which can brighten a weak or forbidden transition, though not one that parity forbids, and can shrink the spread between polarisations. r²SCAN misplaces the f levels of uranium, so the transitions from or to them are unreliable.", "Spin–orbit coupling, which is left out, splits a partly filled f shell, and may change the gap and this spectrum markedly.", "The onsets share the error of HSE06's gap. We have no test on such magnets, and in our tests on four magnetic dioxides of actinides HSE06 missed the measured gap by 0.3 eV on average.", "The remaining notes are on the crystal's structure and ground state.", "A partly filled 5f shell has several states in r²SCAN, and a calculation can end in one that is up to 0.1 eV per atom above the lowest, with another gap and another ranking of the magnetic orders.", "The ground state's moments on uranium are the spins alone, without the orbital moments that spin–orbit coupling brings. The real moments on uranium, and their order, may be quite different, or they may vanish.", "r²SCAN puts the filled 5f levels of uranium too high and the empty ones too low, so the real gap may be much wider than r²SCAN's.", "With spin–orbit coupling a gap in r²SCAN is usually too narrow, so it needn't be nearer the real one than the gap without.", "r²SCAN can choose the wrong magnetic order, or give one to a crystal that really has none."], "caution": "The crystal's structure or ground state is in some doubt; see the notes after the results.", "structure": {"cell": {"a": 6.622, "b": 7.151, "c": 11.704, "beta": 123.64}, "sites": [["Ca", "4e", 0.2141, 0.0893, 0.7463], ["Sc", "2a", 0, 0, 0], ["U", "2d", 0.5, 0, 0.5], ["S", "4e", 0.1182, 0.1923, 0.4352], ["S", "4e", 0.2475, 0.6896, 0.4332], ["S", "4e", 0.3753, 0.0414, 0.2473]], "relaxed_in": "r²SCAN", "starting_structure": "a calculated one from the Alexandria database"}, "values": {"refractive_index_at_long_wavelengths": 2.49, "electronic_permittivity": 6.18, "refractive_index_at_589_nm": 2.67, "refractive_index_at_589_nm_by_polarisation": {"along a": 2.64, "along b": 2.68, "perpendicular to the ab plane": 2.7}, "birefringence_at_long_wavelengths": 0.038, "birefringence_at_589_nm": 0.058, "abbe_number": null, "onset_of_direct_absorption_at_1_per_μm_eV": 3.02, "onset_above_band_gap_eV": 0.54, "onset_of_direct_absorption_at_10_per_μm_eV": 3.23, "direct_absorption_at_589_nm_per_μm": 0, "efficiency_of_an_ideal_solar_cell_0.5_μm_thick_by_direct_absorption_percent": 4.9}, "ground_state": {"method": "r²SCAN", "program": "dft", "energy_above_hull_meV_per_atom": 26, "magnetic_order": "antiferromagnetic"}, "notes_on_the_results": {"notes": ["Every transition is moved up by 1.15 eV, which makes the least direct gap 2.48 eV, as in HSE06. That is also its band gap.", "The transition across r²SCAN's least direct gap is forbidden or nearly so: its Kane energy 2|p|²/m is under 0.01 eV. The first transition at that point whose mean Kane energy is 1 eV or more lies 1.97 eV higher.", "Direct absorption that is under 1 per μm, but can still matter in a thick piece, begins at the least direct gap of 2.48 eV.", "Some polarisation reaches 1 per μm at 3.01 eV, and at 3.10 eV all of them do, a spread of 0.09 eV. The first polarisation lies at 16° from c and the last along b, 90° apart.", "Up to 9 eV, the mean ε₂, smoothed by 0.1 eV, has peaks of 6.8 at 3.9 eV and 7.1 at 5.1 eV.", "The mean index rises by 0.1882 from 656 to 486 nm, for an Abbe number of 8.9, which doesn't count, since the crystal absorbs at or near those wavelengths.", "Sunlight (AM1.5G) offers 6.4 mA/cm² above the band gap of 2.48 eV, of which a film 500 nm thick on a mirror, with no reflection at its front, absorbs 2.5. With only the radiative loss of a perfect absorber with that gap, a film's efficiency would be 4.9%.", "The remaining notes are on the crystal's structure and ground state.", "The ground state's band edges weren't searched for again with spin–orbit coupling, so its gap with that may be too wide."]}, "run_times": {"this_property": ["HSE06 single point with band energies, 2 runs (40 atoms, 9 k-points, bands at 8 k-points, spin-polarised): 13 to 23 min each on 32 vCPUs (Intel Xeon).", "PBEsol+U single point, 2 runs (40 atoms, 6 k-points, spin-polarised): 77 s to 2.0 min each on 4 vCPUs (Intel Xeon).", "PBEsol+U search for the lowest filling of the orbitals (40 atoms, 6 k-points, spin-polarised, light settings): 93 s on 4 vCPUs (Intel Xeon).", "r²SCAN single point with independent-particle optics, 2 runs (40 atoms, 48 k-points, spin-polarised): 3.8 min (1 k-point for the optics, 166 empty bands) and 82 min (278 empty bands, k·p interpolation between the k-points) on 16 vCPUs (Intel Xeon).", "Together these used 42 vCPU-hours."]}}